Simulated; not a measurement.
{"formula": "Cs3As5O9", "space_group": "P31m", "property": "Seebeck coefficient against doping and temperature", "of": {"carriers": "holes"}, "method": {"name": "Boltzmann equation at a constant relaxation time, on r²SCAN's bands with spin–orbit coupling", "program": "The DFT code and BoltzTraP2 26.3.1", "known_error": "In our only tests with gaps over 1 eV in r²SCAN, on three oxides and TiCoSb, whose gaps reach 2.2 eV, it fell short of all 14 measured coefficients, typically by a third."}, "notes": ["BoltzTraP2 interpolated the bands from 102 k-points that symmetry leaves distinct, and misses further points near the edges by about 1 meV.", "Each mass is that of one parabolic band with as many holes and the same conductivity or Seebeck coefficient.", "The values without an axis are for grains of all orientations side by side.", "While one sign of carrier conducts, the coefficient depends on how the relaxation time changes with energy, and not on its length. The second set of values has scattering in proportion to the density of states, which in doped crystals missed measurements by more, nearly always falling short, and sometimes had the wrong sign.", "The highest power factor is sought among the dopings of 10¹⁷ to 10²¹ per cm³ that give the coefficient the carriers' own sign, and leave the Fermi level within 0.5 eV of the gap.", "Doping only moves the Fermi level in the static crystal's bands, which is crude at 10²¹ per cm³. Phonon drag and polarons are left out, and whether the crystal can be so doped or so heated isn't calculated.", "The remaining notes are on the crystal's structure and ground state.", "The gap in r²SCAN is typically 20 to 30% too narrow, by our tests."], "structure": {"cell": {"a": 8.586, "c": 6.039}, "sites": [["Cs", "3c", 0.3703, 0, 0], ["As", "2b", "1/3", "2/3", 0.473], ["As", "3c", 0.7385, 0, 0.5046], ["O", "3c", 0.6822, 0, 0.2386], ["O", "6d", 0.1839, 0.7123, 0.629]], "relaxed_in": "r²SCAN", "starting_structure": "a measured one from the Crystallography Open Database"}, "values": {"net_doping_per_cm3": [1e+18, 1e+19, 1e+20, 1e+21], "seebeck_coefficient_microvolt_per_K": {"300 K": [715, 516, 319, 130], "600 K": [765, 566, 368, 166], "900 K": [780, 582, 383, 179]}, "seebeck_coefficient_with_scattering_by_density_of_states_microvolt_per_K": {"300 K": [663, 465, 269, 94], "600 K": [744, 546, 348, 155], "900 K": [772, 573, 375, 175]}, "seebeck_coefficient_by_axis_microvolt_per_K": {"a": {"300 K": [718, 520, 323, 134], "600 K": [768, 569, 371, 170], "900 K": [782, 584, 385, 181]}, "c": {"300 K": [687, 488, 290, 94], "600 K": [734, 536, 337, 134], "900 K": [756, 557, 358, 154]}}, "conductivity_over_relaxation_time_1e18_per_ohm_m_s": {"300 K": [0.0069, 0.069, 0.68, 5.8], "600 K": [0.0045, 0.045, 0.44, 3.9], "900 K": [0.0032, 0.032, 0.32, 2.9]}, "conductivity_over_relaxation_time_by_axis_1e18_per_ohm_m_s": {"a": {"300 K": [0.0091, 0.091, 0.9, 7.8], "600 K": [0.0061, 0.061, 0.6, 5.4], "900 K": [0.0045, 0.044, 0.44, 4.0]}, "c": {"300 K": [0.0026, 0.026, 0.25, 1.8], "600 K": [0.0013, 0.013, 0.13, 1.0], "900 K": [0.00082, 0.0082, 0.08, 0.67]}}, "fermi_level_below_the_valence_band_top_eV": {"300 K": [-0.16, -0.1, -0.04, 0.04], "600 K": [-0.37, -0.25, -0.13, 0.0], "900 K": [-0.6, -0.42, -0.24, -0.05]}, "conductivity_mass_in_electron_masses": {"300 K": [4.1, 4.1, 4.1, 4.9], "600 K": [6.2, 6.3, 6.3, 7.2], "900 K": [8.7, 8.7, 8.8, 9.8]}, "seebeck_mass_in_electron_masses": {"300 K": [5.5, 5.5, 5.5, 5.0], "600 K": [4.1, 4.1, 4.0, 3.6], "900 K": [3.1, 3.1, 3.0, 2.7]}, "highest_power_factor_over_relaxation_time_1e10_W_per_m_K2_s": {"300 K": 11, "600 K": 11, "900 K": 9.3}, "doping_at_that_power_factor_per_cm3": {"300 K": 5e+20, "600 K": 7e+20, "900 K": 8e+20}, "seebeck_coefficient_at_that_power_factor_microvolt_per_K": {"300 K": 179, "600 K": 194, "900 K": 200}, "gap_of_these_bands_eV": 3.67}, "ground_state": {"method": "r²SCAN", "program": "dft", "energy_above_hull_meV_per_atom": 0, "magnetic_order": "none"}, "notes_on_the_results": {"notes": ["The bands have a gap of 3.67 eV, against a gap of 3.68 eV without spin–orbit coupling.", "Within 0.3 eV of their top, the valence bands have maxima at Γ (one valley, shared by 2 bands) and at a point near k = (0.67, −0.33, 0.33) (2 valleys, in one spin–orbit branch, 0.18 eV lower). Here k is in the reciprocal axes of the conventional cell. Valleys with a barrier of under 15 meV between them count as one. Where the coupling parts the spins, a valley that is named for a point may lie beside it."]}, "run_times": {"this_property": ["r²SCAN+SOC single point with band energies, 3 runs (17 atoms, 36 k-points): from 27 s (bands at 18 k-points) to 67 s (bands at 64 k-points) on 16 vCPUs (AMD EPYC), summing to 2.5 min.", "BoltzTraP2, band interpolation and Boltzmann transport (17 atoms, 22 bands, 102 irreducible k-points): 4 s on 4 vCPUs (Intel Xeon).", "BoltzTraP2, band interpolation and search for valleys (17 atoms, 22 bands, 102 irreducible k-points): 2 s on 4 vCPUs (Intel Xeon).", "Together these used 40 vCPU-minutes."]}}